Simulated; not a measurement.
{"formula": "BiAl(BO3)2", "space_group": "C2", "property": "dielectric response", "method": {"name": "r²SCAN perturbation theory, at 0 K", "program": "dft", "known_error": "In our tests of r²SCAN on salts of Pb or Bi, without spin–orbit coupling, the static permittivity was typically 17% from the measured one and up to 68% (12 crystals), and no electronic permittivity under 10 was compared with a measurement."}, "notes": ["r²SCAN can greatly overstate the polar distortion of a salt of Pb or Bi, and the frequencies and the static permittivity may then be well off.", "The indices and the reflectance, at normal incidence, hold well below the gap and above the vibrations, and the polarisability is by Clausius and Mossotti's relation. A single permittivity is a mean over directions, and the single index and the reflectance follow from the mean electronic permittivity. The principal indices are listed lowest first, and the birefringence is their spread.", "Tensors have x along a and y in the plane of a and b, and a Born tensor is that of the atom at its site's listed position, with a row for each direction of the field. An element's sites are numbered in the structure's order.", "The listed frequencies are harmonic, at Γ and transverse, with each degenerate set given once. Stability away from Γ wasn't calculated.", "The static permittivity is for a cell that keeps its shape, so it leaves out any part from a piezoelectric strain.", "The remaining notes are on the crystal's structure and ground state.", "With spin–orbit coupling a gap in r²SCAN is usually too narrow, so it needn't be nearer the real one than the gap without."], "values": {"static_permittivity": 6.88, "electronic_permittivity": 2.97, "ionic_permittivity": 3.91, "refractive_index": 1.72, "principal_refractive_indices": [1.669, 1.683, 1.816], "birefringence": 0.146, "reflectance_below_the_gap": 0.071, "electronic_polarisability_Å3_per_formula_unit": 12.8, "static_permittivity_tensor": [[8.54, 0, -1.54], [0, 4.79, 0], [-1.54, 0, 7.31]], "electronic_permittivity_tensor": [[3.17, 0, -0.2], [0, 2.79, 0], [-0.2, 0, 2.95]], "born_charges_e": [{"site": "Bi", "mean": 3.8, "tensor": [[4.6, 0, -0.8], [0, 3.25, 0], [-0.49, 0, 3.57]]}, {"site": "Al", "mean": 2.92, "tensor": [[2.82, 0, -0.15], [0, 2.61, 0], [-0.23, 0, 3.32]]}, {"site": "B", "mean": 2.16, "tensor": [[2.29, -0.94, -0.19], [-0.59, 1.83, -0.81], [-0.9, -0.64, 2.37]]}, {"site": "O1", "mean": -1.99, "tensor": [[-2.22, -0.7, 0.38], [-0.73, -1.59, -0.41], [0.4, -0.62, -2.16]]}, {"site": "O2", "mean": -1.73, "tensor": [[-2.04, 0.35, 0.67], [0.32, -1.25, 0.01], [0.94, -0.05, -1.9]]}, {"site": "O3", "mean": -1.81, "tensor": [[-1.74, 1.1, -0.38], [0.69, -1.92, 0.88], [-0.08, 0.92, -1.76]]}], "infrared_active_frequencies_cm-1": [114, 134, 146, 158, 169, 182, 189, 239, 249, 261, 347, 503, 517, 525, 594, 616, 643, 681, 684, 800, 823, 1011, 1029, 1195, 1206, 1375, 1449], "permittivity_that_each_adds": [0.25, 0.45, 0.07, 1.36, 0.04, 0.02, 0.15, 0.1, 0.02, 0.01, 0.0, 0.36, 0.13, 0.08, 0.14, 0.0, 0.1, 0.09, 0.05, 0.02, 0.02, 0.0, 0.0, 0.15, 0.11, 0.17, 0.01], "other_optical_frequencies_cm-1": [], "highest_polar_longitudinal_frequency_cm-1": 1492}, "structure": {"cell": {"a": 7.521, "b": 5.416, "c": 6.883, "beta": 105.89}, "sites": [["Bi", "2a", 0, 0, 0], ["Al", "2b", 0, 0.7325, 0.5], ["B", "4c", 0.2474, 0.5785, 0.2807], ["O", "4c", 0.1011, 0.9245, 0.7102], ["O", "4c", 0.1571, 0.5525, 0.4228], ["O", "4c", 0.2059, 0.7332, 0.1169]], "relaxed_in": "r²SCAN", "starting_structure": "a calculated one, made by putting other elements into a structure from the Materials Project or the Crystallography Open Database and relaxing it with the learned potential PET-OMat"}, "ground_state": {"method": "r²SCAN", "program": "dft", "energy_above_hull_meV_per_atom": 26, "magnetic_order": "none"}, "notes_on_the_results": {"notes": ["Of the 3.91 that the ions add to the mean permittivity, 1.36 comes from the vibration at 158 cm⁻¹ (kinetic energy 47% O and 37% Bi), 0.45 from that at 134 cm⁻¹ (58% O, 24% Bi and 14% Al) and 0.36 from that at 503 cm⁻¹ (57% O and 38% Al). The lowest vibration that adds 0.1 or more is at 114 cm⁻¹ (77% O, 12% Bi and 11% B), and adds 0.25. The polar vibrations' mean frequency, weighted by what each adds and taken over inverse squares, is 185 cm⁻¹.", "The lowest optical vibration's kinetic energy is 77% O, 12% Bi and 11% B, and the highest one's 69% B and 31% O.", "The remaining notes are on the crystal's structure and ground state.", "Without spin–orbit coupling, a wide gap in r²SCAN of an oxide of Bi is typically within about 10% of the measured edge of absorption."]}, "run_times": {"this_property": ["r²SCAN DFPT Γ-point phonons, permittivity and Born charges with their ground state (10 atoms, 75 k-points, further k-points of its own for the field's response): 13 s on 16 vCPUs (AMD EPYC)."]}}